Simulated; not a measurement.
{"formula": "GdH2", "space_group": "Fm-3m", "property": "Bader charges", "method": {"name": "r²SCAN, with Bader's analysis of the density", "program": "our DFT code", "known_error": "In our tests on over 100 crystals, our DFT code's and VASP's mean charges of an element differed by 0.01 e in the median, and by about 0.3 e at most, in perchlorates, where our DFT code's match a calculation with all the electrons."}, "notes": ["A Bader charge is not an oxidation state: in a salt it's usually smaller, and in an alloy it also counts how the atoms share the space.", "Our own script averages the atoms' charges, and gives any maximum of the density on a bond between two like atoms of a non-metal or metalloid to those atoms.", "Electrons between the atoms, as in an electride, count as an atom's unless the density has a maximum there.", "The remaining notes are on the crystal's structure and ground state.", "r²SCAN can choose the wrong magnetic order in a metal."], "caution": "The crystal's structure or ground state is in some doubt; see the notes after the results.", "structure": {"cell": {"a": 5.288}, "sites": [["Gd", "4a", 0, 0, 0], ["H", "8c", 0.25, 0.25, 0.25]], "relaxed_in": "r²SCAN", "starting_structure": "a measured one from the Crystallography Open Database"}, "values": {"mean_charges_e": {"Gd": 1.6, "H": -0.8}, "mean_basin_volumes_Å3": {"Gd": 18.4, "H": 9.3}}, "ground_state": {"method": "r²SCAN", "program": "our DFT code", "energy_above_hull_meV_per_atom": 0, "magnetic_order": "antiferromagnetic"}, "notes_on_the_results": {"notes": ["The remaining notes are on the crystal's structure and ground state.", "In its magnetic order, a distortion strains the crystal by up to 0.3%, which is averaged out in the structure that is given."]}, "run_times": {"this_property": ["Our DFT code, r²SCAN single point with Bader charges (6 atoms, 2,916 k-points, spin-polarised): 15 s on 16 vCPUs (AMD EPYC)."]}}